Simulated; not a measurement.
{"formula": "ScNbRu2", "space_group": "P4/mmm", "property": "Bader charges", "method": {"name": "r²SCAN, with Bader's analysis of the density", "program": "our DFT code", "known_error": "In our tests on over 100 crystals, our DFT code's and VASP's mean charges of an element differed by 0.01 e in the median, and by about 0.3 e at most, in perchlorates, where our DFT code's match a calculation with all the electrons."}, "notes": ["A Bader charge is not an oxidation state: in a salt it's usually smaller, and in an alloy it also counts how the atoms share the space.", "Our own script averages the atoms' charges, and gives any maximum of the density on a bond between two like atoms of a non-metal or metalloid to those atoms.", "Electrons between the atoms, as in an electride, count as an atom's unless the density has a maximum there."], "structure": {"cell": {"a": 3.169, "c": 6.392}, "sites": [["Sc", "1a", 0, 0, 0], ["Nb", "1b", 0, 0, 0.5], ["Ru", "2h", 0.5, 0.5, 0.2612]], "relaxed_in": "r²SCAN", "starting_structure": "a calculated one from the Open Quantum Materials Database"}, "values": {"mean_charges_e": {"Sc": 1.52, "Nb": 1.23, "Ru": -1.38}, "mean_basin_volumes_Å3": {"Sc": 9.9, "Nb": 13.0, "Ru": 20.6}}, "ground_state": {"method": "r²SCAN", "program": "our DFT code", "energy_above_hull_meV_per_atom": 9, "magnetic_order": "none"}, "notes_on_the_results": {"notes": ["The remaining notes are on the crystal's structure and ground state.", "The crystal lies 9 meV per atom above another structure of this formula, one from the Materials Project in space group Fm-3m."]}, "run_times": {"this_property": ["Our DFT code, r²SCAN single point with Bader charges (4 atoms, 3,150 k-points): 17 s on 4 vCPUs (AMD EPYC)."]}}